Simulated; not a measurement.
{"formula": "Ta3Fe", "space_group": "Pm-3n", "property": "plasma frequency and Fermi velocity", "method": {"name": "r²SCAN", "program": "The DFT code and BoltzTraP2 26.3.1", "known_error": "In our tests on 28 metals, its plasma frequencies missed the measured ones by 13% in the median and were mostly too high, most of all in the magnets Fe and FeSn, at 1.7 and 2.6 times the measured."}, "notes": ["BoltzTraP2 interpolated the bands from 195 irreducible k-points. The sums over the Fermi surface are at 300 K, without spin–orbit coupling. The plasma frequency is Drude's, unscreened. All electrons are taken to have one mean free path λ, which isn't calculated. Correlations that make electrons heavier are left out.", "These are the figures of the magnetic order that is given, and can change much with that order.", "The remaining notes are on the crystal's structure and ground state.", "r²SCAN puts the magnetic metals Cr, Fe and Co too low in energy beside many of their compounds, so one that has been made can seem unstable, most of all where that element is among its competing phases.", "r²SCAN can give a metal moments that are too large, or that the real one lacks, and can choose the wrong order."], "caution": "The crystal's structure or ground state is in some doubt; see the notes after the results.", "values": {"plasma_frequency_eV": 1.98, "rms_fermi_velocity_1e5_m_per_s": 1.84, "resistivity_times_mean_free_path_1e-16_ohm_m2": 26.1}, "structure": {"cell": {"a": 5.088}, "sites": [["Ta", "6c", 0.25, 0, 0.5], ["Fe", "2a", 0, 0, 0]], "relaxed_in": "r²SCAN", "starting_structure": "a calculated one from the Alexandria database"}, "ground_state": {"method": "r²SCAN", "program": "dft", "energy_above_hull_meV_per_atom": 65, "magnetic_order": "antiferromagnetic"}, "notes_on_the_results": {"notes": ["On their own k-mesh, these sums have 0.73 states per eV and atom at the Fermi level.", "The remaining notes are on the crystal's structure and ground state.", "Another structure of this formula, one from Alexandria in space group P4/mmm, lies 21 meV per atom below the crystal."]}, "run_times": {"this_property": ["r²SCAN single point with band energies, 7 runs (16 atoms, 7×7×7 k-mesh, spin-polarised): from 17 s (bands at 20 k-points) to 2.1 min (bands at 320 k-points) on 16 vCPUs, summing to 8.2 min.", "BoltzTraP2, band interpolation and Boltzmann transport, 4 runs (16 atoms, 16 bands): from 5 s (35 irreducible k-points) to 6 s (195 irreducible k-points) on 4 vCPUs (AMD EPYC), summing to 23 s.", "Together these used 2.2 vCPU-hours."]}}